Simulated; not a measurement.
{"formula": "Pt2NiSn", "space_group": "P4/mmm", "property": "plasma frequency and Fermi velocity", "method": {"name": "r²SCAN", "program": "The DFT code and BoltzTraP2 26.3.1", "known_error": "In our tests on 28 metals, its plasma frequencies missed the measured ones by 13% in the median and were mostly too high, most of all in the magnets Fe and FeSn, at 1.7 and 2.6 times the measured."}, "notes": ["BoltzTraP2 interpolated the bands from 405 irreducible k-points. The sums over the Fermi surface are at 300 K, without spin–orbit coupling. The plasma frequency is Drude's, unscreened. All electrons are taken to have one mean free path λ, which isn't calculated. Correlations that make electrons heavier are left out.", "These are the figures of the magnetic order that is given, and can change much with that order."], "caution": "The crystal's structure or ground state is in some doubt; see the notes after the results.", "structure": {"cell": {"a": 3.947, "c": 3.898}, "sites": [["Pt", "2e", 0, 0.5, 0.5], ["Ni", "1a", 0, 0, 0], ["Sn", "1c", 0.5, 0.5, 0]], "relaxed_in": "r²SCAN", "starting_structure": "a calculated one from the Open Quantum Materials Database"}, "values": {"plasma_frequency_eV": 2.0, "rms_fermi_velocity_1e5_m_per_s": 3.08, "resistivity_times_mean_free_path_1e-16_ohm_m2": 42.7, "lowest_plasma_frequency_eV": 1.77, "highest_plasma_frequency_eV": 2.1, "resistivity_times_mean_free_path_along_best_axis_1e-16_ohm_m2": 35.4, "resistivity_times_mean_free_path_along_worst_axis_1e-16_ohm_m2": 72.1}, "ground_state": {"method": "r²SCAN", "program": "dft", "energy_above_hull_meV_per_atom": 20, "magnetic_order": "antiferromagnetic"}, "notes_on_the_results": {"notes": ["The plasma frequency is 2.10 eV in the ab plane and 1.77 along c, with a root mean square of 2.00. On their own k-mesh, these sums have 0.24 states per eV and atom at the Fermi level.", "The resistivity times λ is 35.4 × 10⁻¹⁶ Ω m² in the ab plane and 72.1 along c, with a harmonic mean of 42.7.", "The remaining notes are on the crystal's structure and ground state.", "Only some starts reach its moments, and DFT often gives such a metal moments that the real one lacks, so this one's may not be real."]}, "run_times": {"this_property": ["r²SCAN single point with band energies, 5 runs (8 atoms, 12×12×12 k-mesh, spin-polarised): from 19 s (bands at 66 k-points) to 29 s (bands at 320 k-points) on 16 vCPUs (AMD EPYC), summing to 2.2 min.", "BoltzTraP2, band interpolation and Boltzmann transport, 3 runs (8 atoms, 12 bands): from 6 s (163 irreducible k-points) to 9 s (405 irreducible k-points) on 4 vCPUs (AMD EPYC), summing to 23 s.", "Together these used 36 vCPU-minutes."]}}